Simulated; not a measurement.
{"formula": "PtO2(O2)", "space_group": "C2/m", "property": "phonon spectrum", "method": {"name": "harmonic phonons by finite displacements in r²SCAN+rVV10", "program": "The DFT code for the forces and phonopy 4.13 for the dynamical matrices, with our own scripts for the force constants, their interpolation and the sums", "known_error": "In our tests of r²SCAN on magnetic insulators, mostly with a U, the highest optical frequency at Γ, without any longitudinal shift, was typically 1% from the measured one and at worst 35% (17 crystals), and the entropy, which lacks the spins' part, up to 22% too low (4). Those tests had phonopy's usual interpolation, and not this one, which hasn't been tested against measurement. It's least sure for the softest sound waves, which it can make too stiff or too soft, and so for the displacements, above all in layers, chains or molecules."}, "notes": ["The force constants are from frozen waves at 20 distinct wavevectors, on a superlattice that is at least 12 Å across. 2 further waves were calculated apart, and the interpolation doesn't use them.", "Its magnetic state has less symmetry than its space group, as has any distortion that comes with it, which can split modes, and where it makes two kinds of one named point, the softer is listed.", "The LO–TO splitting is from Born charges and ε∞ found by perturbation theory with PBEsol, on the crystal as relaxed in PBEsol, so the longitudinal modes and the highest frequency are less sure than the rest.", "The sums over the modes are given whether or not the crystal survives to each temperature, and leave out anharmonicity, thermal expansion and the spins' part.", "An instability between the calculated wavevectors could be missed, as could a weak one to a uniform strain.", "The Debye temperature is that of a Debye spectrum with the same mean frequency, and can lie far from the usual one, which rests on the sound waves.", "Wavevectors q are in the reciprocal axes of the conventional cell.", "The values leave out spin–orbit coupling.", "The remaining notes are on the crystal's structure and ground state.", "Where the moments lie on non-metals, the gap in r²SCAN+rVV10 can be far narrower than a hybrid functional's.", "r²SCAN+rVV10 can choose the wrong magnetic order, or give one to a crystal that really has none."], "caution": "Some of these results are doubtful; see the notes after them.", "values": {"has_imaginary_modes": false, "highest_frequency_cm-1": 1610, "optical_frequencies_at_gamma_cm-1": [44, 48, 87, 88, 115, 513, 556, 557, 564, 566, 592, 1610], "frequencies_at_zone_boundary_cm-1": {"q = (0, 0, 1/2)": [15, 15, 29, 41, 44, 81, 90, 115, 514, 556, 557, 564, 566, 596, 1610], "q = (1/2, 1/2, 0)": [52, 89, 98, 100, 105, 145, 201, 293, 447, 540, 541, 565, 597, 600, 1581], "q = (1/2, 1/2, 1/2)": [52, 89, 98, 103, 106, 144, 201, 293, 447, 541, 541, 565, 597, 600, 1581], "q = (1, 0, 0)": [57, 95, 96, 124, 126, 145, 201, 293, 446, 539, 541, 567, 596, 601, 1592], "q = (1, 0, 1/2)": [58, 96, 97, 124, 125, 144, 201, 293, 446, 540, 541, 567, 596, 601, 1592]}, "dispersion_cm-1": {"(ζ, 0, 0)": {"ζ = 0": [0, 0, 0, 44, 48, 87, 88, 115, 513, 556, 557, 565, 592, 631, 1610], "ζ = 1/4*": [21, 38, 58, 64, 79, 95, 99, 116, 524, 548, 560, 571, 578, 635, 1607], "ζ = 1/2": [42, 66, 81, 91, 110, 117, 122, 186, 512, 535, 559, 569, 579, 626, 1600], "ζ = 3/4*": [53, 84, 103, 117, 121, 124, 177, 261, 466, 539, 547, 573, 589, 608, 1594], "ζ = 1": [57, 95, 96, 124, 126, 145, 201, 293, 446, 539, 541, 567, 596, 601, 1592]}, "(0, ζ, 0)": {"ζ = 0": [0, 0, 0, 44, 48, 87, 88, 115, 513, 556, 557, 564, 592, 633, 1610], "ζ = 1/4*": [44, 50, 63, 81, 102, 107, 118, 161, 527, 541, 555, 567, 576, 630, 1599], "ζ = 1/2": [64, 88, 100, 110, 114, 126, 213, 270, 486, 510, 549, 556, 597, 627, 1586], "ζ = 3/4*": [55, 93, 107, 117, 123, 144, 240, 276, 491, 497, 540, 567, 583, 636, 1587], "ζ = 1": [57, 95, 96, 124, 126, 145, 201, 293, 446, 539, 541, 567, 596, 601, 1592]}, "(0, 0, ζ)": {"ζ = 0": [0, 0, 0, 44, 48, 87, 88, 115, 513, 556, 557, 564, 566, 595, 1610], "ζ = 1/8*": [4, 4, 11, 44, 47, 86, 89, 115, 513, 556, 557, 564, 566, 595, 1610], "ζ = 1/4*": [9, 9, 20, 43, 46, 84, 89, 115, 513, 556, 557, 564, 566, 595, 1610], "ζ = 3/8*": [13, 13, 27, 42, 45, 82, 90, 115, 513, 556, 557, 564, 566, 595, 1610], "ζ = 1/2": [15, 15, 29, 41, 44, 81, 90, 115, 514, 556, 557, 564, 566, 596, 1610]}}, "density_of_states": {"bin_width_cm-1": 100, "percent_of_modes": [22, 24, 7, 0, 5, 29, 7, 0, 0, 0, 0, 0, 0, 0, 0, 5, 1]}, "mean_frequency_cm-1": 392, "mean_frequency_by_element_cm-1": {"Pt": 205, "O": 439}, "debye_temperature_of_the_mean_frequency_K": 753, "widest_gap_cm-1": 940, "branch_groups": [{"branches": 8, "range_cm-1": [0, 293], "kinetic_energy_percent": {"O": 66, "Pt": 34}}, {"branches": 6, "range_cm-1": [445, 641], "kinetic_energy_percent": {"O": 95}}, {"branches": 1, "range_cm-1": [1581, 1610], "kinetic_energy_percent": {"O": 100}}], "zero_point_energy_meV_per_atom": 73.0, "vibrational_free_energy_meV_per_atom": {"50 K": 72, "100 K": 69, "200 K": 54, "298 K": 31, "600 K": -73, "1000 K": -264}, "vibrational_entropy_J_per_K_mol_atoms": {"50 K": 3.8, "100 K": 9.7, "200 K": 18.6, "298 K": 25.4, "600 K": 39.9, "1000 K": 51.7}, "isochoric_heat_capacity_J_per_K_mol_atoms": {"50 K": 6.4, "100 K": 10.6, "200 K": 15.4, "298 K": 18.6, "600 K": 22.4, "1000 K": 23.8}, "isochoric_specific_heat_at_298_K_J_per_g_K": 0.358, "mean_on_site_force_constant_N_per_m": {"Pt": 691, "O": 344}, "rms_displacement_along_one_axis_at_298_K_Å": {"Pt": 0.081, "O": 0.196}, "rms_displacement_along_one_axis_at_0_K_Å": {"Pt": 0.027, "O": 0.082}, "rms_displacement_by_axis_at_298_K_Å": {"Pt": {"a": 0.053, "b": 0.052, "c": 0.112}, "O": {"a": 0.199, "b": 0.223, "c": 0.172}}}, "structure": {"cell": {"a": 5.393, "b": 3.108, "c": 8.549, "beta": 113.76}, "sites": [["Pt", "2a", 0, 0, 0], ["O", "4i", 0.0699, 0, 0.5751], ["O", "4i", 0.4098, 0, 0.12]], "relaxed_in": "r²SCAN+rVV10", "starting_structure": "a calculated one from the Alexandria database"}, "ground_state": {"method": "r²SCAN+rVV10", "program": "dft", "energy_above_hull_meV_per_atom": 55, "magnetic_order": "antiferromagnetic"}, "notes_on_the_results": {"notes": ["For the interpolation, each force constant, apart from the dipoles' part, which is summed by Ewald's method, is shared among its pair's periodic images, with weights that fall as the seventh power of their distance, and the shares are then adjusted to meet Born and Huang's conditions of rotational invariance and zero stress. That leaves the modes at the superlattice's own wavevectors as they were calculated.", "Calculated apart, the lowest mode is 21 cm⁻¹ at q = (1/8, 1/8, −1/8), where the interpolation gives 17, and 21 cm⁻¹ at q = (1/8, 1/8, −1/8), where the interpolation gives 18.", "The optical frequencies at Γ are without the shift of the longitudinal modes, which takes none above the highest.", "The zone's boundary is listed only where a wave doubles the cell. The softest mode there has 86% of its kinetic energy on Pt and 14% on O, and moves the atoms mostly along b.", "The displacements are rough, since they rest on long waves that slide layers, chains or molecules past one another.", "The forces are those of its calculated antiferromagnetic order at 0 K.", "The dispersion's lines are in the reciprocal axes of the conventional cell, and run from Γ up to the wave that doubles the primitive cell. A point with * is interpolated, which is least sure for the lowest branches, and can make a real mode imaginary, or an imaginary one real. At ζ = 0 the longitudinal modes have their shift for that direction. The moments make some equivalent directions unlike. Each line is only one of those, and its indices don't say which.", "The remaining notes are on the crystal's structure and ground state.", "In its magnetic order, a distortion strains the crystal by up to 1.1% and shifts atoms by up to 0.06 Å, which is averaged out in the structure that is given."]}, "run_times": {"this_property": ["r²SCAN+rVV10 single point, 196 runs (spin-polarised): from 11 s (10 atoms, 192 k-points) to 1.9 min (80 atoms, 24 k-points) on 16 vCPUs (AMD EPYC), summing to 2.1 h.", "PBEsol single point (10 atoms, 90 k-points, spin-polarised): 10 s on 4 vCPUs (AMD EPYC).", "PBEsol relaxation, 3 runs (10 atoms, spin-polarised): from 6 s (60 k-points, 2 steps) to 28 s (90 k-points, 29 steps) on 16 vCPUs (AMD EPYC), summing to 46 s.", "PBEsol single point with band energies, 3 runs (10 atoms, 240 k-points, spin-polarised): from 11 s (bands at 76 k-points) to 18 s (bands at 208 k-points) on 16 vCPUs (AMD EPYC), summing to 40 s.", "PBEsol DFPT permittivity and Born charges with their ground state (10 atoms, 108 k-points, further k-points of its own for the field's response, spin-polarised): 25 s on 16 vCPUs (AMD EPYC).", "phonopy, phonon spectrum and thermal properties from given force constants (5 atoms): 3 s on 4 vCPUs (AMD EPYC).", "phonopy, phonon spectrum and thermal properties from given force constants (5 atoms): 38 s on 1 vCPU (Intel Xeon).", "phonopy, phonon density of states from given force constants (5 atoms): 16 s on 1 vCPU (Intel Xeon).", "phonopy, phonon dispersion from given force constants (5 atoms): 1 s on 1 vCPU (Intel Xeon).", "Together these used 35 vCPU-hours."]}}